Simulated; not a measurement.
{"formula": "YVO3", "space_group": "Pnma", "property": "lattice thermal conductivity", "of": {"temperature_K": 600}, "method": {"name": "the phonons' Boltzmann equation with three-phonon, four-phonon and isotope scattering but none by spins, and wave-like tunnelling between branches, on forces from r²SCAN+U", "program": "The DFT code, phono3py 4.13 and FourPhonon 1.3, with our own scripts for the force constants", "known_error": "Our test against measurement left out runs that failed such a check."}, "notes": ["Those differ slightly, which adds to the error of any difference between the runs, and can by itself fail a check.", "The forces are those of the ferromagnetic state that was calculated, at 0 K. Heat that the spins carry is left out, and so is their scattering of phonons. That scattering would lower the lattice's part, above all where the spins are disordered. In our test at 300 K, MnF₂, MnO and MnTe, and NiO and Fe₂O₃ with a U, came out at 0.7 to 1.4 times their measured conductivities, but Cr₂O₃ at 3.4 times.", "Wavevectors q are in the reciprocal axes of the conventional cell.", "The remaining notes are on the crystal's structure and ground state.", "In our tests on oxides, the gap in r²SCAN with a U missed measured ones by 0.5 eV on average, and was about as often too wide as too narrow.", "r²SCAN+U can choose the wrong magnetic order, or give one to a crystal that really has none."], "caution": "Some of these results are doubtful; see the notes after them.", "structure": {"cell": {"a": 5.683, "b": 7.534, "c": 5.273}, "sites": [["Y", "4c", 0.0711, 0.25, 0.4808], ["V", "4a", 0, 0, 0], ["O", "4c", 0.4559, 0.25, 0.6141], ["O", "8d", 0.189, 0.5567, 0.695]], "relaxed_in": "r²SCAN+U (U = 1 eV on V)", "starting_structure": "a measured one from the Crystallography Open Database"}, "values": {"conductivity_W_per_m_K": null}, "ground_state": {"method": "r²SCAN+U", "program": "dft", "energy_above_hull_meV_per_atom": 0, "magnetic_order": "ferromagnetic"}, "notes_on_the_results": {"notes": ["The conductivity isn't settled, since the fitted force constants miss the cubic forces by 35.7%, where the limit is 25%. That is a failure of the fit, which in a magnet or a metal can come of the electrons changing their state as the atoms move.", "The solution itself came to 4.06 W/(m K), as a mean over directions. That and the figures below may be far off, and count as no values. The force constants were fitted to the forces in 70 randomly displaced supercells, with Born charges found by perturbation theory with PBEsol+U, on the crystal as relaxed in that.", "By direction, the solution came to 3.78 W/(m K) along a, 4.48 along b and 3.92 along c.", "The heat capacity is 3.42 MJ/(m³ K). In displacements as large as classical thermal motion's, the cubic forces are 22% of the harmonic ones. The strongest bonds set that figure, which says little of a loosely held atom. Over all the modes, most of which carry little heat, the phonons' widths are on average 3.2% of their frequencies. Four-phonon collisions make 6% of the scattering of those that carry the heat.", "Half of the heat is carried by phonons below 81 cm⁻¹, and nine tenths below 292, in a spectrum that reaches 666. Half is carried by free paths of over 18 nm, in modes that hold 0.63% of the heat capacity. Half is carried by phonons that are faster than 3.5 km/s, and half by those that live longer than 4.1 ps. These medians follow whichever modes still carry the heat, so more scattering can raise them.", "By frequency, 64% of the heat is carried below 100 cm⁻¹, and from there, in steps of 50 cm⁻¹, the shares are 12, 6, 5, 4, 3 and 2%, with 4% above 400. By branch, counted from the lowest at each wavevector, the first 6 carry 18, 23, 29, 2, 1 and 1%, and the other 54 together 26%.", "These are the 8 modes with the largest shares of the heat on this mesh of 315 wavevectors, each with its number of equivalent wavevectors, its frequency, speed and lifetime, and their joint share: branch 3 at q = (1/7, 0, 0), ×2, 63 cm⁻¹, 7.1 km/s, 15 ps, 5.1%; branch 3 at q = (0, 0, 1/9), ×2, 50 cm⁻¹, 7.0 km/s, 19 ps, 4.7%; branch 3 at q = (0, 1/5, 0), ×2, 66 cm⁻¹, 7.0 km/s, 11 ps, 3.8%; branch 3 at q = (0, 1/5, 1/9), ×4, 82 cm⁻¹, 6.7 km/s, 6.4 ps, 3.1%; branch 3 at q = (1/7, 1/5, 0), ×4, 94 cm⁻¹, 7.0 km/s, 5.5 ps, 3.1%; branch 3 at q = (1/7, 0, 1/9), ×4, 78 cm⁻¹, 6.8 km/s, 5.4 ps, 2.6%; branch 3 at q = (1/7, 1/5, 1/9), ×8, 103 cm⁻¹, 6.3 km/s, 3.2 ps, 2.5%; branch 2 at q = (1/7, 1/5, 1/9), ×8, 53 cm⁻¹, 3.7 km/s, 8.5 ps, 2.3%. The modes nearest Γ also stand for the longer waves that the mesh misses, so their shares, and those of the lowest frequencies, depend on the mesh.", "It would be 5% higher without four-phonon scattering, the same with one isotope of each element, and the same by relaxation times. Tunnelling between modes gives 15% of it, or 0.62 W/(m K), which is left out of the shares of the heat above. Tunnelling isn't calculated again for any figure in grains, with one isotope or without four-phonon scattering. Our own correction for the longest sound waves, which phono3py's mesh samples poorly, gives 14% of the conductivity. In grains of 100 nm, whose walls scatter every phonon, it is 3.28 W/(m K), or 81% as much.", "A separate calculation of its harmonic spectrum, by frozen waves, found no imaginary mode at its own wavevectors."]}, "run_times": {"this_property": ["Drawing of randomly displaced supercells: 2 s on 4 vCPUs (AMD EPYC).", "r²SCAN+U single point, 73 runs (spin-polarised): from 62 s (60 atoms, 12 k-points) to 12 min (100 atoms, 18 k-points) on 16 vCPUs (AMD EPYC), summing to 4.7 h.", "r²SCAN+U single point, with its SCF unconverged (100 atoms, 2×2×2 k-mesh, spin-polarised): 12 min on 16 vCPUs (AMD EPYC).", "r²SCAN+U single point (100 atoms, 2×2×2 k-mesh, spin-polarised): 75 min on 32 vCPUs (Intel Xeon).", "PBEsol+U single point, 5 runs (20 atoms, spin-polarised): from 8 s (24 k-points, light settings) to 29 s (180 k-points) on 4 vCPUs (AMD EPYC), summing to 73 s.", "PBEsol+U single point (20 atoms, 192 k-points, spin-polarised): 18 s on 16 vCPUs (AMD EPYC).", "PBEsol+U search for the lowest filling of the orbitals, 2 runs (20 atoms, 18 k-points, spin-polarised, light settings): 9 to 86 s each on 4 vCPUs (AMD EPYC).", "PBEsol+U relaxation (20 atoms, 90 k-points, spin-polarised, 6 steps): 17 s on 16 vCPUs (AMD EPYC).", "PBEsol+U single point with band energies, 2 runs (20 atoms, 180 k-points, spin-polarised): 9 s (bands at 23 k-points) and 17 s (bands at 118 k-points) on 16 vCPUs (AMD EPYC).", "PBEsol+U DFPT permittivity and Born charges with their ground state (20 atoms, 96 k-points, 384-point k-mesh for the field's response in a reduced basis, spin-polarised): 4.0 min on 16 vCPUs (AMD EPYC).", "phono3py and FourPhonon, phonon Boltzmann transport with three-phonon scattering and randomly sampled four-phonon processes, after a fit of force constants to given forces (20 atoms, 315 three-phonon q-points): 4.8 min on 16 vCPUs (AMD EPYC).", "Together these used 121 vCPU-hours."]}}